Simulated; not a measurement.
{"formula": "Zr4NiSi", "space_group": "I422", "property": "optical response and colour of a metal", "method": {"name": "r²SCAN", "program": "dft", "known_error": "In our tests on 21 metals, its reflectance near 633 nm missed the measured one by 4 percentage points in the median, but by 19 to 28 in copper, TiN and AuAl₂, and in an earlier test by 38 in VN."}, "notes": ["The spectrum is that of independent particles, without local fields or spin–orbit coupling. The free electrons' damping isn't calculated, but taken as 0.1 eV. The transitions between bands are smeared by 0.1 eV, and their lifetimes, which would smooth peaks and dips, are left out.", "A reflectance is a flat surface's at normal incidence, and the colour is that of its mirror reflection in daylight. They and ε are means over polarisations. The film is free-standing and has that mean ε, and the sunlight is AM1.5G. The sphere is far smaller than the wavelength, and a value for a range is a mean over photon energy.", "The lowest plasmon is taken as the first energy at which ε₁ rises through zero with an ε₂ under 2, or under 5 if that zero is sharp. The strongest peak of energy loss can lie far higher. Over 8 eV ε₁ often grazes zero, so the plasmon can be many eV wide, and another zero could have counted. Its energy hasn't been tested against measurement."], "structure": {"cell": {"a": 6.502, "c": 5.371}, "sites": [["Zr", "8j", 0.1604, 0.6604, 0.25], ["Ni", "2a", 0, 0, 0], ["Si", "2b", 0, 0, 0.5]], "relaxed_in": "r²SCAN", "starting_structure": "a calculated one from the Alexandria database"}, "values": {"unscreened_plasma_energy_of_free_electrons_eV": 2.9, "least_unscreened_plasma_energy_over_polarisations_eV": 2.72, "polarisation_of_plasmon_and_onset": "along c", "lowest_plasmon_eV": 17.02, "interband_onset_eV": null, "reflectance_percent": {"450 nm": 54, "550 nm": 51, "633 nm": 58, "650 nm": 60}, "permittivity_at_633_nm": {"ε1": -5.8, "ε2": 15}, "interband_ε2": {"0.5 eV": 100, "0.75 eV": 62, "1 eV": 45, "1.25 eV": 41, "1.5 eV": 35, "2 eV": 14, "3 eV": 12, "5 eV": 8.6}, "plasmonic_quality_−ε1/ε2_at_633_nm": 0.39, "colour_CIELAB": {"L*": 77, "a*": 3, "b*": -1, "C*": 3}, "sunlight_absorbed_by_an_opaque_piece_percent": 38, "daylight_through_a_10_nm_film_percent": 27, "width_of_hyperbolic_range_eV": 0.0, "absorption_of_a_small_sphere_in_water_um2_per_um3": {"400 to 700 nm": 17, "700 to 1350 nm": 4.1}, "mean_interband_ε2_from_800_to_2500_nm": 52}, "ground_state": {"method": "r²SCAN", "program": "dft", "energy_above_hull_meV_per_atom": 42, "magnetic_order": "none"}, "notes_on_the_results": {"notes": ["The free electrons' plasma energy is 2.90 eV (2.7 across c and 3.2 along c). The plasmon is given for light polarised along c, where the crystal conducts best. That polarisation's ε₁ first rises through zero at 3.74 eV, but with an ε₂ of 8.6 that is too damped to count as a plasmon. The lowest zero that is sharp, or has little loss, is the plasmon at 17.02 eV.", "For light polarised along c, the ε₂ of the transitions between bands is already over 1 at 0.3 eV, the lowest energy that is looked at, so no onset is given. A clear window, in which it stays under 1 just above the plasmon, is looked for only where the plasmon lies under 5 eV.", "At 633 nm, depending on the polarisation, it reflects 55% across c and 64% along c, a contrast of 9 points.", "The absorption of a small sphere of it in water has no strong, clear peak between 0.5 and 5 eV, but rises to 53 μm² per μm³ by 5 eV. The sphere's plasmon needs ε₁ near −3.5 and a small ε₂.", "From 4.88 eV to 5.34 eV, ε₁ is negative for one polarisation and positive for another, and that is the widest of several such stretches. But to count as hyperbolic it has to be larger in size than ε₂ in both, and no such range is 0.05 eV wide. Within that stretch it comes nearest at 5.26 eV, where ε is −0.74 + 9.0i across c and 0.79 + 10i along c."]}, "run_times": {"this_property": ["r²SCAN single point with independent-particle optics (6 atoms, 8×8×8 k-mesh, 95 bands, k·p interpolation between the k-points): 61 s on 4 vCPUs (AMD EPYC)."]}}